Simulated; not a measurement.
{"formula": "PdCu5Al6", "space_group": "Cmmm", "property": "electric field gradients and quadrupole couplings", "method": {"name": "r²SCAN", "program": "our DFT code", "known_error": "In our tests on 74 crystals, 83 quadrupole couplings of various elements lay typically 10% from the measured ones, and within 25% four times in five, though small ones can be far off."}, "notes": ["The gradients are for atoms at rest. Vzz is the tensor's principal value of largest size. A coupling is the size of eQVzz/h, for the isotope's tabulated quadrupole moment Q (Stone, IAEA, INDC(NDS)-0833, 2021). A site's number counts its element's sites in the structure's order.", "The gradient at Pd is what is left of large parts that cancel. In our repeats of gradients over 0.3 × 10²¹ V/m² that passed our other checks, our DFT code's and VASP's sizes differed by over a quarter at 3 of 36 sites of Pd and 12 of 55 of Pt."], "caution": "Some of these results are doubtful; see the notes after them.", "structure": {"cell": {"a": 4.245, "b": 12.659, "c": 5.863}, "sites": [["Pd", "2a", 0, 0, 0], ["Cu", "2d", 0, 0, 0.5], ["Cu", "4i", 0, 0.3336, 0], ["Cu", "4j", 0, 0.3329, 0.5], ["Al", "4l", 0, 0.5, 0.2567], ["Al", "8n", 0, 0.169, 0.251]], "relaxed_in": "r²SCAN", "starting_structure": "a calculated one from the Alexandria database"}, "values": {"sites": {"Pd": {"Vzz_1e21_V_per_m2": 0.86, "asymmetry": 0.4, "isotope": "105Pd", "quadrupole_coupling_size_MHz": 13.7, "highest_NQR_line_MHz": 4.0}, "Cu1": {"Vzz_1e21_V_per_m2": -0.78, "asymmetry": 0.98, "isotope": "63Cu", "quadrupole_coupling_size_MHz": 4.17, "highest_NQR_line_MHz": 2.4}, "Cu2": {"Vzz_1e21_V_per_m2": -0.42, "asymmetry": 0.84, "Vzz_axis": "along c", "isotope": "63Cu", "quadrupole_coupling_size_MHz": 2.24, "highest_NQR_line_MHz": 1.24}, "Cu3": {"Vzz_1e21_V_per_m2": -0.93, "asymmetry": 0.38, "Vzz_axis": "along c", "isotope": "63Cu", "quadrupole_coupling_size_MHz": 4.95, "highest_NQR_line_MHz": 2.53}, "Al1": {"Vzz_1e21_V_per_m2": 0.45, "asymmetry": 0.17, "isotope": "27Al", "quadrupole_coupling_size_MHz": 1.6, "highest_NQR_line_MHz": 0.477}, "Al2": {"Vzz_1e21_V_per_m2": -0.54, "asymmetry": 0.55, "isotope": "27Al", "quadrupole_coupling_size_MHz": 1.9, "highest_NQR_line_MHz": 0.542}}}, "ground_state": {"method": "r²SCAN", "program": "our DFT code", "energy_above_hull_meV_per_atom": 41, "magnetic_order": "none"}, "notes_on_the_results": {"notes": ["At Cu2, a coarser mesh of k-points changes the gradient by 11%.", "By Löwdin's projections, Cu1's d orbitals hold 9.72 electrons, and dxy + dx²−y² − (dxz + dyz)/2 − dz² is −0.01, with z along the axis of Vzz; Cu2's d orbitals hold 9.72 electrons, and dxy + dx²−y² − (dxz + dyz)/2 − dz² is 0.00, with z along the axis of Vzz; Cu3's d orbitals hold 9.71 electrons, and dxy + dx²−y² − (dxz + dyz)/2 − dz² is −0.01, with z along the axis of Vzz. These counts move charge from anions to cations, so they compare only between sites with like neighbours, and to about 0.03 electron. A positive imbalance makes Vzz more positive, but uneven p orbitals, which aren't counted, often outweigh it.", "At Pd, Al1 and Al2, a coarser mesh of k-points may change the gradient by up to a quarter, or by 0.04 × 10²¹ V/m² where it is small.", "Where the asymmetry is near 1, Vzz's sign and axis say little."]}, "run_times": {"this_property": ["Our DFT code, r²SCAN single point with electric field gradients (12 atoms, 1,200 k-points): 11 s on 16 vCPUs (AMD EPYC).", "Our DFT code, r²SCAN single point with electric field gradients (12 atoms, 560 k-points): 31 s on 4 vCPUs (AMD EPYC).", "Our DFT code, r²SCAN single point (12 atoms, 576 k-points): 42 s on 4 vCPUs (AMD EPYC).", "Together these used 7.8 vCPU-minutes."]}}